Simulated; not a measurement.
{"formula": "TlCrMoF6", "space_group": "C2/c", "property": "band gap", "method": {"name": "HSE06, without phonons or spin–orbit coupling", "program": "dft", "known_error": "In our tests on 44 magnetic insulators of 3d metals, HSE06 missed the measured gap, mostly an edge of absorption, by 0.7 eV on average, and was usually too wide."}, "notes": ["Whether the gap is direct is judged in the zone of the magnetic cell, which is twice as large as the crystal's primitive cell and folds its bands.", "Spin–orbit coupling, which is left out, may narrow this gap.", "In our tests on 202 insulators with thallium, it took 0.15 eV off the gap in the median, and up to 1.0.", "Excitations within a partly filled d shell can absorb light far below this gap.", "An atomic sphere holds only a third to three quarters of a 4d or 5d ion's spin.", "The remaining notes are on the crystal's structure and ground state.", "The gap in r²SCAN+U may be too narrow, but a U on Mo or W can also open a gap in a crystal that is really a metal.", "r²SCAN+U can choose the wrong magnetic order, or give one to a crystal that really has none.", "With a U, an order of the d orbitals can distort a crystal far more than it really does."], "caution": "The crystal's structure or ground state is in some doubt; see the notes after the results.", "values": {"band_gap_eV": 3.81, "gap_type": "direct", "least_direct_gap_eV": 3.81, "band_gap_with_spin_orbit_eV": null, "sizes_of_the_largest_moments_within_atomic_spheres_μB": {"Cr": 3.18, "Mo": 1.71}}, "structure": {"cell": {"a": 5.827, "b": 9.451, "c": 11.821, "beta": 91.63}, "sites": [["Tl", "4a", 0, 0, 0], ["Cr", "4e", 0, 0.3235, 0.25], ["Mo", "4e", 0, 0.6583, 0.25], ["F", "8f", 0.1319, 0.4845, 0.3425], ["F", "8f", 0.1566, 0.1945, 0.8506], ["F", "8f", 0.1879, 0.1741, 0.332]], "relaxed_in": "r²SCAN+U (U = 1 eV on Cr and 2.7 eV on Mo)", "starting_structure": "a calculated one from the Alexandria database"}, "ground_state": {"method": "r²SCAN+U", "program": "dft", "energy_above_hull_meV_per_atom": 104, "band_gap_eV": 2.16, "band_gap_with_spin_orbit_eV": 2.12, "magnetic_order": "antiferromagnetic"}, "notes_on_the_results": {"notes": ["HSE06 with spin–orbit coupling isn't set up here for magnets. The change that the coupling makes in r²SCAN+U would leave a gap of 3.76 eV, but what it does to this partly filled shell there needn't hold in HSE06.", "The remaining notes are on the crystal's structure and ground state.", "The crystal's relaxation began in space group P-31c with 18 atoms in the primitive cell, and didn't keep that symmetry.", "The lowest calculated mixture of competing phases rests on the fitted energy of Mo, with which that metal's compounds are usually off by 0.1 eV for each of its atoms, and seldom by over 0.3. Alloys and other metal-rich compounds of Mo are left out in r²SCAN+U, and one of them might lower the mixture."]}, "run_times": {"this_property": ["HSE06 single point with band energies (36 atoms, 18 k-points, bands at 7 k-points, spin-polarised): 69 s on 32 vCPUs (Intel Xeon)."]}}